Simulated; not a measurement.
{"formula": "CuMg4Al9Si9O36", "space_group": "P2", "property": "refractive index and optical absorption", "method": {"name": "r²SCAN by independent particles, moved to HSE06's gap, without excitons, local fields, phonons or spin–orbit coupling", "program": "dft", "known_error": "In our tests on 54 crystals with direct gaps over 1.2 eV, it missed the refractive index measured below the gap by 3% on average, while Abbe numbers were about a quarter too high, and absorption near the edge was often only half the measured."}, "notes": ["The remaining notes are on the crystal's structure and ground state.", "r²SCAN binds monovalent Cu in oxides too weakly against divalent Cu and the metal, by about 0.1 eV for each Cu atom in our test against measurement. So it makes Cu₂O unstable against CuO and Cu, though the real one is stable.", "r²SCAN puts Cu's and Ag's filled d levels too high, so such a compound's gap is typically 0.8 to 1.5 eV too narrow, and can close."], "caution": "Some of these results are doubtful; see the notes after them.", "values": {"refractive_index_at_long_wavelengths": 1.51, "electronic_permittivity": 2.28, "refractive_index_at_589_nm": 1.52, "refractive_index_at_589_nm_by_polarisation": {"along b": 1.51, "at 20° from a": 1.52, "at 49° from c": 1.52}, "birefringence_at_long_wavelengths": 0.013, "birefringence_at_589_nm": 0.013, "abbe_number": 80, "onset_of_direct_absorption_at_1_per_μm_eV": 6.36, "onset_above_band_gap_eV": 2.01, "onset_of_direct_absorption_at_10_per_μm_eV": 8.59, "direct_absorption_at_589_nm_per_μm": 0, "efficiency_of_an_ideal_solar_cell_0.5_μm_thick_by_direct_absorption_percent": 0.0}, "structure": {"cell": {"a": 9.725, "b": 9.417, "c": 9.75, "beta": 119.55}, "sites": [["Cu", "1a", 0, -0.0159, 0], ["Mg", "2e", 0.3398, 0.7351, 0.6769], ["Mg", "2e", 0.3415, 0.2375, 0.6793], ["Al", "1b", 0, 0.2357, 0.5], ["Al", "1b", 0, 0.7375, 0.5], ["Al", "1c", 0.5, 0.2387, 0], ["Al", "1d", 0.5, 0.2413, 0.5], ["Al", "1d", 0.5, 0.7332, 0.5], ["Al", "2e", 0.2576, 0.4868, 0.8923], ["Al", "2e", 0.3541, 0.9868, 0.1014], ["Si", "1c", 0.5, 0.7355, 0], ["Si", "2e", 0.0959, 0.9864, 0.7279], ["Si", "2e", 0.1158, 0.4883, 0.3866], ["Si", "2e", 0.2743, 0.9856, 0.392], ["Si", "2e", 0.3728, 0.4872, 0.2681], ["O", "2e", 0.0598, 0.4968, 0.7551], ["O", "2e", 0.0931, 0.9838, 0.3504], ["O", "2e", 0.1371, 0.1272, 0.6579], ["O", "2e", 0.1389, 0.8449, 0.6594], ["O", "2e", 0.1425, 0.3437, 0.4909], ["O", "2e", 0.147, 0.629, 0.4988], ["O", "2e", 0.1678, 0.9865, 0.9191], ["O", "2e", 0.2466, 0.4893, 0.3311], ["O", "2e", 0.2824, 0.9781, 0.2326], ["O", "2e", 0.2915, 0.4879, 0.0831], ["O", "2e", 0.3469, 0.3421, 0.8592], ["O", "2e", 0.3532, 0.1288, 0.4934], ["O", "2e", 0.354, 0.6404, 0.8721], ["O", "2e", 0.3576, 0.8469, 0.502], ["O", "2e", 0.4673, 0.834, 0.1182], ["O", "2e", 0.4765, 0.1297, 0.1331], ["O", "2e", 0.4838, 0.3471, 0.3462], ["O", "2e", 0.4842, 0.6281, 0.3453]], "relaxed_in": "r²SCAN", "starting_structure": "a calculated one from the Materials Project"}, "ground_state": {"method": "r²SCAN", "program": "dft", "energy_above_hull_meV_per_atom": 36, "magnetic_order": "none"}, "notes_on_the_results": {"notes": ["Every transition is moved up by 1.75 eV, which makes the least direct gap 4.36 eV, as in HSE06. That is also its band gap, to within 0.02 eV.", "The transition across r²SCAN's least direct gap, at Γ, is forbidden or nearly so: its Kane energy 2|p|²/m is under 0.01 eV. No transition at that point up to 3.0 eV higher has a mean Kane energy of 1 eV.", "Direct absorption that is under 1 per μm, but can still matter in a thick piece, begins at the least direct gap of 4.36 eV.", "Some polarisation reaches 1 per μm at 5.90 eV, but from 6.12 to 6.29 eV none does, and only at 6.79 eV do they all. The first polarisation lies at 57° from a and the last at 19° from c, 82° apart. In between, the strongest absorption falls back to 0.55 per μm, at 6.23 eV.", "A weaker band lies below the main absorption, and the onset at 1 per μm may be either's.", "The onsets share the error of HSE06's gap. In our tests on crystals other than halides to which it gave 4 to 6 eV, HSE06 missed 14 measured band gaps by 0.4 eV on average, nearly always too narrow, and 28 edges of absorption by as much, either way."]}, "run_times": {"this_property": ["HSE06 single point with band energies (59 atoms, 8 k-points, bands at 4 k-points): 46 s on 32 vCPUs (AMD EPYC).", "r²SCAN single point with independent-particle optics (59 atoms, 3×3×3 k-mesh, 338 bands, k·p interpolation between the k-points): 96 s on 16 vCPUs (AMD EPYC).", "r²SCAN single point with independent-particle optics (59 atoms, 3×3×3 k-mesh, 1 k-point for the optics, 90 empty bands): 47 s on 16 vCPUs (AMD EPYC).", "Together these used 63 vCPU-minutes."]}}